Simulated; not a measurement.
{"property": "how strain changes a hop's barrier", "host": "bixbyite In2O3", "formula": "In2O3", "defect": "an interstitial Ni", "symbol": "Ni_i", "method": "Plane-wave PAW DFT, in a supercell of 160 sites with one k-point away from Γ, Gaussian smearing of 0.01 eV and no symmetry, at 0 K and without vibrations, dispersion or spin–orbit coupling. The starts are the lowest form and the highest saddle of the lowest path for long-range travel that a search with elastic bands had found in r²SCAN, without strain and with an older build. r²SCAN relaxed the atoms to 0.005 eV/Å without strain, and to 0.01 at each strain of the series. The saddle, to twice those forces, came from a minimum-mode search that tested its curvature and order once but not its ends, and was mostly followed by relaxations across that mode and our own Newton steps along it. HSE06 and PBEsol each moved the atoms again, without strain. Each method has its own lattice and elastic constants, and its cutoff's middle is 570 eV in r²SCAN, 510 eV in HSE06 and 510 eV in PBEsol. Each relaxed cell was searched for lower electronic states, with an open shell's net spin held. A strained one starts from the unstrained structure and magnetic order, so another form may come lower under strain. Dipoles come from the stress less the perfect supercell's, averaged over the defect's own symmetry. Charged formation energies have Kumagai and Oba's correction, with r²SCAN's static permittivity and its slope in the strain. Their dipoles take the band edge's own slope, in place of the program's estimated offset. A barrier is a plain difference of energies.", "known_error": "This kind missed its check against measurements. The main methods missed five measured migration volumes, all small, by 93% of their mean size on average. Only one was in a host with a gap, germanium, where r²SCAN has the right sign but over twice the size. No saddle's anisotropy was checked. A migration volume can depend on the supercell's size, mostly in oxides and Ge. In r²SCAN a larger supercell changed 13 of 77 migration volumes by over 10% and 0.5 Å³, with a median of 19% among those. Ten of them were among the 32 in oxides, and two among the five in Ge.", "definitions": "Strain and stress are positive in tension. The conventional cell's a lies along x and its b in the plane of x and y, and tensors are listed as xx, yy, zz, yz, xz and xy. The elastic dipole is minus the formation energy's slope in the strain, with the atoms' chemical potentials fixed. The relaxation volume is that energy's slope in the pressure, where 1 Å³ is 6.24 meV/GPa. It's the crystal's change of volume at a fixed number of sites. An atom's listed neighbours are only its nearest, and may leave out bonds that are over about a tenth longer. A charged defect's values depend on where its electrons go, and have the Fermi level tied to the valence band's top unless they name the conduction band. Where a strain splits either edge, dipoles and slopes take its mean. The barrier is the saddle's energy over the lowest form's, which needn't lie beside it, and leaves out the defect's formation. The migration dipole is the saddle's less the mean over the lowest form's orientations, and a positive migration volume means that pressure raises the barrier. Under biaxial strain the crystal is a film on the named plane with a free face, and under uniaxial stress a bar along the named direction with free sides, both by linear elasticity. Slopes are for the printed orientation under each equivalent plane or direction. The series takes at each sign the one that lowers the energy most, as if the defect could turn, and does so for the form and the saddle separately, so it gives the easiest copy of this hop, which needn't be enough for long-range travel. The barrier's slopes hold only while a strain splits the lowest form's orientations by less than kT.", "notes": ["This charge needn't be the stable one at a given Fermi level.", "All the methods share a supercell and k-point that needn't have the host's symmetry. Where an unpaired electron has nearly equal orbitals to choose from, that can pick one or turn the dipole.", "In HSE06 a first try at the saddle didn't finish, so its limits on the forces are 2.5 times the usual ones."], "host_crystal": {"space_group": "Ia-3", "a_b_c_Å": {"r²SCAN": [10.157, 10.157, 10.157], "HSE06": [10.139, 10.139, 10.139], "PBEsol": [10.161, 10.161, 10.161]}, "volume_per_atom_Å3": {"r²SCAN": 13.1, "HSE06": 13.03, "PBEsol": 13.11}, "bulk_modulus_GPa": {"r²SCAN": 169, "HSE06": 171, "PBEsol": 159}, "elastic_constants_in_r²SCAN_GPa": {"C11": 254, "C12": 127, "C44": 65}, "band_gap_eV": {"r²SCAN": 1.67, "HSE06": 2.64, "PBEsol": 1.04}, "gap_under_pressure_meV_per_GPa": {"r²SCAN": 33.7, "HSE06": 37.1, "PBEsol": 33.1}}, "lowest_form": {"charge": 2, "net_spin_μB": 2, "structure_in_r²SCAN": {"point_group_within_0.04_Å": "3", "in_words": "One Ni lies between the sites, with 3 O at 2.08 Å, 3 O at 2.25 Å and 4 In at 2.58 to 2.63 Å. The host's other largest moves are In by 0.42 Å. The largest moments, in μB, are 1.57 on Ni.", "nearest_atoms_Å": ["Ni 0.00 0.00 0.00", "O -2.07 0.09 -0.10", "O 0.09 0.10 2.07", "O 0.10 -2.07 -0.09", "O -0.25 0.09 -2.23", "O 0.09 2.23 0.25", "O 2.23 -0.25 -0.09", "In -1.49 -1.49 1.49", "In 1.41 -1.36 -1.75", "In -1.36 1.75 -1.41", "In 1.75 1.41 1.36"]}, "Bader_charges_and_volumes_in_r²SCAN": "Ni +1.13 e and 9.0 Å³; the perfect host's In +1.96 e and 12.3 Å³; the perfect host's O -1.30 e and 13.6 Å³", "elastic_dipole_eV": {"r²SCAN": [7.2, 7.2, 7.2, -1.2, -1.2, 1.2], "HSE06": [7.1, 7.1, 7.1, -1.3, -1.3, 1.3], "PBEsol": [6.9, 6.9, 6.9, -1.1, -1.1, 1.1]}, "relaxation_volume_Å3": {"r²SCAN": 6.8, "HSE06": 6.7, "PBEsol": 6.9}, "relaxation_volume_with_the_Fermi_level_at_the_conduction_band_Å3": {"r²SCAN": 17.6, "HSE06": 18.5, "PBEsol": 17.5}}, "saddle": {"charge": 2, "net_spin_μB": 2, "structure_in_r²SCAN": {"point_group_within_0.04_Å": "1", "in_words": "One Ni lies between the sites, with 3 O at 1.81 to 1.95 Å and 1 In at 2.52 Å. The host's other largest moves are In by 0.61 Å. The largest moments, in μB, are 1.46 on Ni, 0.16 on O, 0.13 on O and 0.11 on O.", "nearest_atoms_Å": ["Ni 0.00 0.00 0.00", "O -0.44 1.02 1.43", "O -0.17 -1.52 -0.97", "O 1.71 0.46 -0.81", "In -2.31 -0.67 0.75"]}, "Bader_charges_and_volumes_in_r²SCAN": "Ni +1.02 e and 10.4 Å³", "elastic_dipole_eV": {"r²SCAN": [12.2, 14.4, 16.6, 2.3, -2.5, 3.3], "HSE06": [11.9, 14.5, 16.9, 2.7, -2.6, 3.8], "PBEsol": [12.3, 13.1, 15.3, 1.7, -2.4, 2.7]}, "relaxation_volume_Å3": {"r²SCAN": 13.6, "HSE06": 13.5, "PBEsol": 13.6}, "relaxation_volume_with_the_Fermi_level_at_the_conduction_band_Å3": {"r²SCAN": 24.5, "HSE06": 25.4, "PBEsol": 24.3}}, "hop": {"largest_moves_between_its_ends": "Ni by (1.3, -1.2, 1.2) Å", "barrier_eV": {"r²SCAN": 1.23, "HSE06": 1.25, "PBEsol": 0.87}, "migration_dipole_eV": {"r²SCAN": [4.9, 7.1, 9.4, 2.3, -2.5, 3.3], "HSE06": [4.8, 7.3, 9.8, 2.7, -2.6, 3.8], "PBEsol": [5.5, 6.2, 8.4, 1.7, -2.4, 2.7]}, "migration_volume_Å3": {"r²SCAN": 6.8, "HSE06": 6.8, "PBEsol": 6.7}, "slopes_of_the_barrier": {"meV_per_%_of_biaxial_strain": {"(0 0 1)": {"r²SCAN": -27, "HSE06": -26, "PBEsol": -33}, "(0 1 0)": {"r²SCAN": -72, "HSE06": -74, "PBEsol": -76}, "(1 0 0)": {"r²SCAN": -116, "HSE06": -125, "PBEsol": -91}}, "meV_per_%_of_strain_under_uniaxial_stress": {"[1 1 0]": {"r²SCAN": -53, "HSE06": -59, "PBEsol": -47}, "[1 -1 0]": {"r²SCAN": 35, "HSE06": 42, "PBEsol": 25}, "[1 0 -1]": {"r²SCAN": -58, "HSE06": -59, "PBEsol": -58}, "[1 0 1]": {"r²SCAN": 9, "HSE06": 9, "PBEsol": 7}, "[0 1 -1]": {"r²SCAN": -10, "HSE06": -6, "PBEsol": -8}, "[0 1 1]": {"r²SCAN": -69, "HSE06": -78, "PBEsol": -53}}}, "classical_rates_with_an_assumed_prefactor_of_1e13_per_s": {"at_400_°C": {"log10_of_hops_per_s": {"r²SCAN": 3.8, "HSE06": 3.6, "PBEsol": 6.5}, "factor_at_1_GPa_of_pressure": {"r²SCAN": 0.48, "HSE06": 0.48, "PBEsol": 0.49}, "range_of_the_methods_in_decades": 2.8}}}, "agreement_of_the_methods": "Each of the defect's volumes and slopes has 3 methods. Of the 14 that aren't close to zero, they agree on every sign, and their range is a median 13% of the largest size.", "series_in_r²SCAN": {"hydrostatic_pressure": {"volume_change_%": [-1.5, 0.0, 1.5], "pressure_GPa": [2.63, 0.0, -2.44], "lowest_form": {"mean_distance_from_Ni_to_its_6_nearest_O_Å": [2.151, 2.162, 2.172]}, "saddle": {"mean_distance_from_Ni_to_its_3_nearest_O_Å": [1.855, 1.858, 1.86]}, "barrier_eV": [1.343, 1.235, 1.128]}, "biaxial_strain_on_(0 0 1)_unless_another_is_named": {"strain_%": [-2.0, -1.0, 0.0, 1.0, 2.0], "stress_GPa": [-5.35, -2.6, 0.0, 2.47, 4.81], "volume_change_per_unit_strain": 1.0, "lowest_form": {"mean_distance_from_Ni_to_its_6_nearest_O_Å": [2.152, 2.156, 2.162, 2.17, 2.181]}, "saddle": {"plane": ["(0 0 1)", "(0 0 1)", null, "(1 0 0)", "(1 0 0)"], "mean_distance_from_Ni_to_its_3_nearest_O_Å": [1.861, 1.859, 1.858, 1.862, 1.866]}, "barrier_eV": [1.289, 1.262, 1.235, 1.12, 1.011]}, "uniaxial_stress_along_[1 1 0]_unless_another_is_named": {"strain_%": [-1.0, 0.0, 1.0], "stress_GPa": [-1.76, 0.0, 1.7], "volume_change_per_unit_strain": 0.34, "lowest_form": {"direction": ["[1 -1 0]", null, "[1 1 0]"], "mean_distance_from_Ni_to_its_6_nearest_O_Å": [2.16, 2.162, 2.164]}, "saddle": {"direction": ["[1 -1 0]", null, "[0 1 1]"], "mean_distance_from_Ni_to_its_3_nearest_O_Å": [1.86, 1.858, 1.86]}, "barrier_eV": [1.214, 1.235, 1.18]}}, "run_times": ["r²SCAN relaxation and search for lower states of the perfect supercell, in the DFT code (160 atoms): 91 s on 16 vCPUs (AMD EPYC).", "r²SCAN relaxation and search for lower states, in the DFT code (161 atoms): 133 s on 16 vCPUs (AMD EPYC).", "r²SCAN relaxations and searches for lower states under strain of the perfect supercell, in the DFT code, 6 runs (160 atoms): 135 to 267 s each on 16 vCPUs (AMD EPYC).", "r²SCAN relaxations and searches for lower states under strain, in the DFT code (161 atoms): 1,587 s on 16 vCPUs (Intel Xeon 6975P-C).", "r²SCAN saddle search and search for lower states, in the DFT code (161 atoms): 2,746 s on 16 vCPUs (Intel Xeon 6975P-C).", "r²SCAN saddle searches and searches for lower states under strain, in the DFT code (161 atoms): 3,067 s on 16 vCPUs (Intel Xeon).", "HSE06 relaxation and search for lower states of the perfect supercell, in the DFT code (160 atoms): 33 s on one H200.", "HSE06 relaxation and search for lower states, in the DFT code (161 atoms): 2,164 s on 16 vCPUs (AMD EPYC 9755).", "HSE06 saddle search and search for lower states, in the DFT code (161 atoms): 614 s on one H100.", "PBEsol relaxation and search for lower states of the perfect supercell, in the DFT code (160 atoms): 94 s on 8 vCPUs (AMD EPYC).", "PBEsol relaxation and search for lower states, in the DFT code (161 atoms): 519 s on 8 vCPUs (Intel Xeon).", "PBEsol saddle search and search for lower states, in the DFT code (161 atoms): 2,965 s on 8 vCPUs (Intel Xeon)."]}